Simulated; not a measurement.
{"formula": "Mn2Ni3Pt3", "space_group": "Pmmm", "property": "relaxed structure and formation energy", "method": {"name": "r²SCAN", "program": "dft", "known_error": "On magnetic metals in our tests, it missed measured formation enthalpies by 0.08 eV per atom and volumes by 2% on average. Its competing phases and elements may have used any of our builds. Put on one zero, their energies agreed within 0.13 meV per atom in nine of ten, but about one magnetic run in fifty ended in another state."}, "notes": ["A learned potential took the relaxation's first steps, and DFT finished it. No distortion of lower symmetry was looked for, except any that an order of spins or orbitals brings, so the crystal may be unstable against one.", "The values with spin–orbit coupling rest on a further run, with no atom moved and the spins started along c. All the others leave it out.", "The hull is built from a list of measured and predicted phases of these elements, in the same method. Most of those were relaxed by a learned potential and then loosely by DFT, which in a few left the potential's cell as it was.", "In our tests the cohesive energies of 22 transition metals missed by 0.4 eV per atom on average, and a compound carries its elements' errors in proportion.", "The states at the Fermi level are averaged over about 0.1 eV.", "A label such as Ni1 counts that element's sites, in the structure's order.", "The formation energy is relative to antiferromagnetic δ-Mn (lower in r²SCAN than its usual form), ferromagnetic fcc Ni and fcc Pt.", "Our list of phases has no other structure of this formula, so none was compared.", "r²SCAN can give a metal moments that are too large, or that the real one lacks, and can choose the wrong order."], "values": {"formation_energy_eV_per_atom": -0.405, "energy_above_hull_meV_per_atom": 20, "cohesive_energy_eV_per_atom": 5.09, "band_gap_eV": 0.0, "states_at_fermi_level_per_eV_per_atom": 0.52, "unenhanced_sommerfeld_coefficient_mJ_per_K2_per_mol_of_atoms": 1.22, "density_g_per_cm3": 13.7, "volume_Å3_per_atom": 13.2, "magnetic_order": "ferromagnetic", "kind_of_order_is_decided_in_this_method": true, "net_moment_μB_per_formula_unit": 10.76, "formation_energy_with_spin_orbit_eV_per_atom": -0.396, "band_gap_with_spin_orbit_eV": 0.0, "states_at_fermi_level_with_spin_orbit_per_eV_per_atom": 0.54, "dimensions_of_bonding": 3, "is_polar": false, "nearest_neighbours_Å": {"Mn–Ni": 2.59, "Ni–Pt": 2.59}, "neighbours": {"Mn": "6 Ni (2 at 2.59, 2 at 2.62 and 2 at 2.72 Å) and 6 Pt (4 at 2.65 and 2 at 2.69 Å) [cuboctahedron]", "Ni1": "4 Mn at 2.59 Å, 4 Pt at 2.62 Å and 4 Ni at 2.65 Å [cuboctahedron]", "Ni2": "4 Pt at 2.59 Å, 4 Mn at 2.62 Å and 4 Ni at 2.65 Å [cuboctahedron]", "Ni3": "8 Pt (4 at 2.65 and 4 at 2.69 Å) and 4 Mn at 2.72 Å [cuboctahedron]", "Pt1": "4 Ni at 2.65 Å, 4 Mn at 2.69 Å and 4 Pt at 2.73 Å [cuboctahedron]", "Pt2": "6 Ni (2 at 2.59, 2 at 2.62 and 2 at 2.69 Å), 4 Mn at 2.65 Å and 2 Pt at 2.73 Å [cuboctahedron]"}, "shortest_distances_of_other_pairs_Å": {"Mn–Mn": 3.63}, "lowest_mixture_of_other_formulas": [{"formula": "MnPt", "space_group": "P4/mmm", "share_of_atoms": 0.5, "formation_energy_eV_per_atom": -0.76, "structure_is_from": "the Materials Project"}, {"formula": "Ni3Pt", "space_group": "Pm-3m", "share_of_atoms": 0.5, "formation_energy_eV_per_atom": -0.09, "structure_is_from": "the Materials Project"}], "energy_above_that_mixture_meV_per_atom": 20}, "structure": {"cell": {"a": 3.694, "b": 3.794, "c": 7.537}, "sites": [["Mn", "2q", 0, 0, 0.2406], ["Ni", "1b", 0.5, 0, 0], ["Ni", "1e", 0, 0.5, 0], ["Ni", "1g", 0, 0.5, 0.5], ["Pt", "1d", 0.5, 0, 0.5], ["Pt", "2t", 0.5, 0.5, 0.24]], "relaxed_in": "r²SCAN", "before_relaxation": {"source": "a calculated one from the Alexandria database", "space_group": "Pmmm", "cell": {"a": 3.718, "b": 3.795, "c": 7.58}, "sites": [["Mn", "2q", 0, 0, 0.2411], ["Ni", "1b", 0.5, 0, 0], ["Ni", "1e", 0, 0.5, 0], ["Ni", "1g", 0, 0.5, 0.5], ["Pt", "1d", 0.5, 0, 0.5], ["Pt", "2t", 0.5, 0.5, 0.2402]]}}, "notes_on_the_results": {"notes": ["The relaxed crystal is itself among the listed phases, one from Alexandria."]}, "run_times": {"relaxation_and_ground_state": ["The learned potential PET-OMat, first guess at the structure, which DFT may not use (8 atoms): 11 s on 4 vCPUs (AMD EPYC).", "r²SCAN single point, 7 runs (8 atoms, spin-polarised): from 15 s (100 k-points) to 51 s (448 k-points, light settings) on 4 vCPUs (AMD EPYC), summing to 3.1 min.", "r²SCAN single point, 13 runs (spin-polarised): from 11 s (8 atoms, 880 k-points) to 38 s (16 atoms, 462 k-points) on 16 vCPUs (AMD EPYC), summing to 4.5 min.", "r²SCAN relaxation, 5 runs (spin-polarised): from 16 s (8 atoms, 392 k-points, 5 steps) to 48 s (16 atoms, 462 k-points, 4 steps) on 16 vCPUs (AMD EPYC), summing to 2.2 min.", "r²SCAN single point, 4 runs (16 atoms, 224 k-points, spin-polarised, light settings): 22 to 30 s each on 16 vCPUs (AMD EPYC), summing to 1.7 min.", "r²SCAN single point with band energies (8 atoms, 880 k-points, bands at 342 k-points, spin-polarised): 22 s on 16 vCPUs (AMD EPYC).", "r²SCAN single point with density of states (8 atoms, 160 k-points, 1,280-point k-mesh for the density of states, spin-polarised): 14 s on 16 vCPUs (AMD EPYC).", "r²SCAN+SOC single point with density of states (8 atoms, 160 k-points, 1,280-point k-mesh for the density of states): 41 s on 16 vCPUs (AMD EPYC).", "Together these used 2.8 vCPU-hours."]}}